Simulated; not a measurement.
{"material": "amorphous Mg₀.₉Nb₀.₁O₁.₁₅ on 4H-SiC", "family": "amorphous insulators on GaN and silicon carbide", "design": {"channel": "4H-SiC", "host": "Mg", "guest": "Nb", "share": 0.1, "nitrogen": 0}, "what": "one cell of amorphous Mg₀.₉Nb₀.₁O₁.₁₅", "formula": "Mg52Nb6O67", "method": "Quenched from the melt with the learned potential PET-MAD, which also gave the vibrations, and relaxed with its cell in r²SCAN (our DFT code). The gap with vibrations is from one snapshot, so its difference from the gap at rest is noisy. A gap is at Γ. It passes over one filled level for every 20 anions, and up to as many empty ones that are spread over fewer than ten atoms. The optical permittivity is from r²SCAN in VASP.", "check_against_measurements": {"summary": "Barriers for holes were compared with 18 photoemission values from three groups, mostly of simple oxides on GaN. A change of insulator within one group's values was 0.63 eV off, against 1.03 eV for predicting no change, but among the metal oxides alone it was hardly better than predicting no change. Barriers for electrons failed the same check (1.6 eV off, no better than no change), and oxynitrides, the interface's own dipole and the other properties are unchecked.", "properties": {"barrier for holes": {"bar": "missed, with an error in a change of 0.63 eV, where 0.5 was allowed and predicting no change gives 1.03", "least_change_taken_as_resolved": "0.65 eV"}}, "failed": {"barrier for electrons": "an error in a change of 1.63 eV, against a bar of 0.50 and 1.60 for predicting no change"}}, "known_limit": "Against 12 measured cases on GaN and SiC, ten of this method's conduction edges were within about 0.8 eV, as often high as low. MgO's was about 3 eV too low, and that of an oxide of Al and Ti 1.5 eV too high. So a change in the barrier for electrons between insulators was no better than predicting none.", "caveats": ["By our own rule, a cell is partly crystallised if its cations' strongest Bragg peak is over half a perfect crystal's. Glassy ones have 0.15 to 0.4 of it, and some lie between.", "The hybrid's gaps of these glasses can miss those of real films by about 2 eV either way. Silica's is 9.9 eV against a measured 8.9 (Afanas'ev and Stesmans, 2000), and MgO's barriers on GaN are 2.3 eV for holes and 0.1 for electrons, against a measured 1.2 and 2.8 (Supardan and colleagues, 2019)."], "quench_ps": 14.4, "partly_crystallised": false, "density_g_cm3": 3.328, "optical_permittivity_zz": 3.161, "gap_ev": {"r2scan": 3.93, "hse06": 4.837, "dielectric_dependent_pbe0": 6.219, "dielectric_dependent_pbe0_with_vibrations": 5.878}, "cations": {"Mg": {"anions_around": 4.75, "median_bond_angstrom": 2.029}, "Nb": {"anions_around": 5.667, "median_bond_angstrom": 1.981}}, "largest_force_left_ev_angstrom": 0.074, "structure_from_learned_potential": {"lattice_angstrom": [[11.321, 0.0, 0.0], [0.0, 11.321, 0.0], [0.0, 0.0, 11.321]], "sites_fractional": [["Mg", 0.873, 0.8982, 0.7981], ["O", 0.8973, 0.6873, 0.5117], ["O", 0.8597, 0.1992, 0.5782], ["O", 0.5286, 0.459, 0.7425], ["Mg", 0.5451, 0.2759, 0.4592], ["O", 0.4, 0.8951, 0.5965], ["O", 0.9886, 0.7512, 0.8269], ["Mg", 0.2235, 0.6764, 0.5785], ["Mg", 0.1649, 0.1178, 0.7925], ["Mg", 0.9068, 0.6594, 0.6974], ["Mg", 0.2594, 0.2436, 0.5531], ["O", 0.2247, 0.8041, 0.2069], ["O", 0.3479, 0.0169, 0.9164], ["Mg", 0.1486, 0.244, 0.1242], ["O", 0.9893, 0.4943, 0.9198], ["Mg", 0.9146, 0.1367, 0.7321], ["O", 0.4531, 0.6876, 0.291], ["O", 0.8026, 0.5122, 0.7026], ["O", 0.2905, 0.477, 0.2541], ["O", 0.7759, 0.0318, 0.7447], ["O", 0.1142, 0.8164, 0.6102], ["Mg", 0.0008, 0.8587, 0.4866], ["O", 0.1134, 0.6563, 0.0154], ["Mg", 0.4896, 0.7494, 0.5949], ["O", 0.72, 0.7816, 0.3417], ["Mg", 0.741, 0.0475, 0.5775], ["Nb", 0.4778, 0.9453, 0.0076], ["O", 0.8832, 0.13, 0.0367], ["Mg", 0.7004, 0.4354, 0.1803], ["O", 0.121, 0.2467, 0.6869], ["Mg", 0.773, 0.2434, 0.9413], ["Mg", 0.464, 0.6701, 0.1174], ["O", 0.8422, 0.9279, 0.4953], ["Mg", 0.6467, 0.5891, 0.7343], ["Mg", 0.1372, 0.4356, 0.3256], ["O", 0.5268, 0.7152, 0.7575], ["Mg", 0.6072, 0.1615, 0.1575], ["Mg", 0.0108, 0.2918, 0.5545], ["Nb", 0.497, 0.292, 0.7403], ["O", 0.878, 0.6726, 0.1092], ["Mg", 0.7617, 0.9985, 0.0495], ["Mg", 0.8954, 0.2118, 0.1859], ["Mg", 0.6131, 0.6219, 0.3194], ["O", 0.7661, 0.5367, 0.3245], ["O", 0.4336, 0.2282, 0.3226], ["Mg", 0.8236, 0.4849, 0.8807], ["O", 0.0145, 0.5646, 0.2746], ["Mg", 0.3516, 0.0808, 0.2825], ["O", 0.1736, 0.5826, 0.4374], ["Mg", 0.0248, 0.0587, 0.9756], ["O", 0.0243, 0.3415, 0.1956], ["Nb", 0.1157, 0.5985, 0.8486], ["O", 0.7977, 0.8573, 0.9529], ["O", 0.6359, 0.1285, 0.4649], ["Mg", 0.3396, 0.1676, 0.9962], ["O", 0.4975, 0.1197, 0.7014], ["Mg", 0.0908, 0.1409, 0.3662], ["O", 0.5481, 0.347, 0.1359], ["Mg", 0.6316, 0.0839, 0.8169], ["O", 0.4613, 0.9543, 0.3336], ["O", 0.7709, 0.3006, 0.2638], ["O", 0.1437, 0.193, 0.952], ["Mg", 0.6613, 0.7947, 0.8354], ["O", 0.9254, 0.4226, 0.4811], ["Mg", 0.9588, 0.7787, 0.0005], ["O", 0.3153, 0.087, 0.481], ["Mg", 0.1064, 0.9314, 0.2091], ["Mg", 0.4055, 0.9783, 0.7515], ["O", 0.6564, 0.3773, 0.5454], ["O", 0.2341, 0.9893, 0.7107], ["Mg", 0.5961, 0.5005, 0.9856], ["O", 0.4172, 0.3175, 0.5848], ["O", 0.1415, 0.2927, 0.4351], ["O", 0.3865, 0.6157, 0.5544], ["O", 0.6192, 0.5916, 0.1394], ["O", 0.2351, 0.7234, 0.8222], ["O", 0.3106, 0.3056, 0.1022], ["O", 0.5932, 0.8473, 0.0945], ["O", 0.6561, 0.2622, 0.7921], ["O", 0.3872, 0.7979, 0.01], ["O", 0.641, 0.1094, 0.9907], ["Mg", 0.8533, 0.9656, 0.3202], ["Mg", 0.0207, 0.56, 0.5099], ["O", 0.2472, 0.8105, 0.4387], ["Mg", 0.0622, 0.3376, 0.8433], ["Mg", 0.352, 0.5776, 0.3873], ["Mg", 0.4959, 0.0159, 0.498], ["O", 0.4287, 0.5545, 0.985], ["O", 0.3982, 0.2807, 0.8716], ["O", 0.4941, 0.4531, 0.3697], ["Mg", 0.9006, 0.4256, 0.3088], ["Mg", 0.7736, 0.3329, 0.6746], ["O", 0.743, 0.4009, 0.0088], ["O", 0.6382, 0.6395, 0.5327], ["O", 0.7756, 0.7774, 0.6972], ["O", 0.0949, 0.0093, 0.4767], ["O", 0.697, 0.6233, 0.9009], ["Nb", 0.236, 0.9441, 0.5427], ["O", 0.4445, 0.0727, 0.1193], ["Nb", 0.7415, 0.7861, 0.5215], ["Nb", 0.4181, 0.3664, 0.2368], ["Mg", 0.7887, 0.2091, 0.4129], ["Mg", 0.1204, 0.8635, 0.7742], ["O", 0.6201, 0.8915, 0.551], ["O", 0.8933, 0.2893, 0.8143], ["Mg", 0.7222, 0.71, 0.0543], ["O", 0.0737, 0.9072, 0.0388], ["Mg", 0.3581, 0.8229, 0.3113], ["O", 0.9878, 0.835, 0.3086], ["Mg", 0.4007, 0.6774, 0.8638], ["Mg", 0.8722, 0.682, 0.2838], ["Mg", 0.7669, 0.5061, 0.5035], ["Mg", 0.3329, 0.4165, 0.9627], ["O", 0.2062, 0.4604, 0.8575], ["O", 0.0156, 0.0126, 0.8071], ["O", 0.0707, 0.5797, 0.6808], ["O", 0.9251, 0.1222, 0.3283], ["O", 0.1805, 0.0948, 0.2233], ["Mg", 0.5022, 0.4843, 0.5621], ["O", 0.72, 0.0237, 0.2184], ["Mg", 0.1257, 0.7034, 0.3104], ["O", 0.5516, 0.931, 0.8565], ["Mg", 0.0008, 0.5458, 0.0965], ["Mg", 0.609, 0.9004, 0.2648], ["Mg", 0.2136, 0.7945, 0.0368]]}, "structure_after_r2scan": {"lattice_angstrom": [[11.39, -0.061, 0.011], [-0.061, 11.178, 0.033], [0.011, 0.033, 11.341]], "sites_fractional": [["Mg", 0.8728, 0.8966, 0.7997], ["O", 0.8954, 0.6873, 0.5129], ["O", 0.8596, 0.1983, 0.5775], ["O", 0.5282, 0.4574, 0.7397], ["Mg", 0.5464, 0.2764, 0.4571], ["O", 0.3974, 0.8935, 0.5971], ["O", 0.989, 0.7504, 0.8265], ["Mg", 0.2264, 0.6717, 0.5874], ["Mg", 0.1653, 0.1184, 0.7927], ["Mg", 0.906, 0.6578, 0.6975], ["Mg", 0.2587, 0.2442, 0.5508], ["O", 0.2233, 0.8095, 0.2087], ["O", 0.3472, 0.0154, 0.9162], ["Mg", 0.15, 0.2484, 0.1247], ["O", 0.9891, 0.4941, 0.921], ["Mg", 0.9164, 0.1363, 0.7306], ["O", 0.4559, 0.6922, 0.2895], ["O", 0.8012, 0.5109, 0.7034], ["O", 0.2921, 0.4772, 0.2575], ["O", 0.7759, 0.0315, 0.7473], ["O", 0.1134, 0.8138, 0.6074], ["Mg", 0.9986, 0.8641, 0.4885], ["O", 0.1162, 0.659, 0.012], ["Mg", 0.4904, 0.7498, 0.5963], ["O", 0.7229, 0.7842, 0.3428], ["Mg", 0.7389, 0.0485, 0.5803], ["Nb", 0.4784, 0.9477, 0.0059], ["O", 0.8793, 0.129, 0.0351], ["Mg", 0.7028, 0.4351, 0.1816], ["O", 0.1185, 0.247, 0.6876], ["Mg", 0.7726, 0.2411, 0.9391], ["Mg", 0.4713, 0.6766, 0.1146], ["O", 0.8405, 0.9306, 0.497], ["Mg", 0.647, 0.5875, 0.7355], ["Mg", 0.1385, 0.4396, 0.3285], ["O", 0.5277, 0.7133, 0.7575], ["Mg", 0.6026, 0.1589, 0.1558], ["Mg", 0.011, 0.293, 0.5554], ["Nb", 0.4956, 0.2901, 0.7381], ["O", 0.8803, 0.6698, 0.11], ["Mg", 0.7597, 0.9962, 0.0501], ["Mg", 0.8947, 0.2139, 0.1828], ["Mg", 0.6129, 0.6193, 0.3202], ["O", 0.768, 0.5384, 0.3251], ["O", 0.4324, 0.2323, 0.3221], ["Mg", 0.8243, 0.4826, 0.8815], ["O", 0.0171, 0.5689, 0.2785], ["Mg", 0.3505, 0.0831, 0.2855], ["O", 0.1752, 0.5835, 0.4416], ["Mg", 0.0216, 0.06, 0.9751], ["O", 0.0249, 0.3473, 0.191], ["Nb", 0.1154, 0.5971, 0.8478], ["O", 0.7979, 0.8551, 0.9545], ["O", 0.637, 0.1285, 0.4638], ["Mg", 0.3358, 0.1665, 0.9976], ["O", 0.4993, 0.1159, 0.6965], ["Mg", 0.0888, 0.1421, 0.3661], ["O", 0.5499, 0.3453, 0.1341], ["Mg", 0.6299, 0.0815, 0.815], ["O", 0.4624, 0.9574, 0.3345], ["O", 0.7747, 0.3021, 0.2654], ["O", 0.1427, 0.1933, 0.9534], ["Mg", 0.6607, 0.794, 0.8359], ["O", 0.9259, 0.4229, 0.4812], ["Mg", 0.9607, 0.7771, 0.0004], ["O", 0.3165, 0.0878, 0.4794], ["Mg", 0.1041, 0.9351, 0.2097], ["Mg", 0.4038, 0.9758, 0.7514], ["O", 0.6564, 0.3766, 0.5458], ["O", 0.2335, 0.9892, 0.7107], ["Mg", 0.5969, 0.4958, 0.9888], ["O", 0.4174, 0.3169, 0.5829], ["O", 0.1402, 0.2942, 0.4352], ["O", 0.3883, 0.615, 0.5537], ["O", 0.6205, 0.5896, 0.1407], ["O", 0.238, 0.7174, 0.8075], ["O", 0.3124, 0.3082, 0.1012], ["O", 0.5877, 0.8424, 0.0946], ["O", 0.6536, 0.2609, 0.7933], ["O", 0.3848, 0.7975, 0.0075], ["O", 0.6349, 0.1012, 0.9904], ["Mg", 0.8481, 0.963, 0.3203], ["Mg", 0.0205, 0.5628, 0.5107], ["O", 0.2472, 0.8127, 0.4362], ["Mg", 0.0606, 0.3367, 0.8437], ["Mg", 0.3533, 0.5809, 0.388], ["Mg", 0.496, 0.016, 0.4995], ["O", 0.4322, 0.5537, 0.9851], ["O", 0.3954, 0.2766, 0.8682], ["O", 0.499, 0.4576, 0.3665], ["Mg", 0.9018, 0.4281, 0.3099], ["Mg", 0.7726, 0.331, 0.6747], ["O", 0.7449, 0.3975, 0.0108], ["O", 0.6381, 0.6377, 0.5319], ["O", 0.7757, 0.7765, 0.6976], ["O", 0.0958, 0.0143, 0.4815], ["O", 0.6971, 0.6205, 0.9016], ["Nb", 0.2362, 0.9437, 0.5421], ["O", 0.4411, 0.0732, 0.1192], ["Nb", 0.7409, 0.7862, 0.5228], ["Nb", 0.421, 0.3708, 0.2348], ["Mg", 0.7906, 0.2073, 0.4115], ["Mg", 0.12, 0.862, 0.7706], ["O", 0.6189, 0.8903, 0.5526], ["O", 0.8922, 0.2886, 0.8138], ["Mg", 0.7257, 0.7064, 0.0539], ["O", 0.0719, 0.9094, 0.0409], ["Mg", 0.3584, 0.8261, 0.309], ["O", 0.9876, 0.8376, 0.3115], ["Mg", 0.4006, 0.6781, 0.8638], ["Mg", 0.8743, 0.6835, 0.2845], ["Mg", 0.7686, 0.5063, 0.5035], ["Mg", 0.3344, 0.4163, 0.9586], ["O", 0.2052, 0.4583, 0.8581], ["O", 0.0156, 0.0118, 0.8072], ["O", 0.0667, 0.5749, 0.6824], ["O", 0.9258, 0.1201, 0.3238], ["O", 0.181, 0.0989, 0.2249], ["Mg", 0.5057, 0.4861, 0.5601], ["O", 0.717, 0.0222, 0.217], ["Mg", 0.1272, 0.7093, 0.3172], ["O", 0.5492, 0.9287, 0.8547], ["Mg", 0.0052, 0.5439, 0.0989], ["Mg", 0.6061, 0.8964, 0.2653], ["Mg", 0.214, 0.7995, 0.0408]]}, "run_times": ["r²SCAN and HSE06 on the channel's crystal in our DFT code (8 atoms): 8 s on 16 vCPUs (Intel Xeon).", "melt, quench and vibrations of the glass with PET-MAD, 6 runs (125 atoms): 2,268 to 2,381 s each on 4 vCPUs (AMD EPYC).", "r²SCAN relaxation of the glass in our DFT code, 6 runs (125 atoms): 158 to 848 s each on 16 vCPUs (Intel Xeon).", "levels of the glass in our DFT code, once with HSE06 and twice with dielectric-dependent PBE0, 6 runs (125 atoms): 310 to 612 s each on 16 vCPUs (AMD EPYC, Intel Xeon).", "melt and quench of the insulator on the channel with PET-MAD, 10 runs (301 atoms): 1,219 to 1,880 s each on 16 vCPUs (AMD EPYC).", "r²SCAN relaxation of the stack in our DFT code, 10 runs (397 atoms): 190 to 647 s each on 16 vCPUs (Intel Xeon)."]}